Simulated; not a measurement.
{"formula": "Cs3Na2HgF9", "space_group": "P-3m1", "property": "band gap", "method": {"name": "HSE06, without phonons or spin–orbit coupling", "program": "dft", "known_error": "We have no test on such magnets, and in our tests on 44 magnetic insulators of 3d metals HSE06 missed the measured gap by 0.7 eV on average."}, "notes": ["The least direct gap is taken within one spin.", "HSE06 with spin–orbit coupling isn't set up here for magnets.", "Spin–orbit coupling, which is left out, may change this gap.", "The remaining notes are on the crystal's structure and ground state.", "Without a U, r²SCAN can turn an insulating oxide or halide with moments into a metal.", "r²SCAN can give a metal moments that are too large, or that the real one lacks, and can choose the wrong order."], "caution": "The crystal's structure or ground state is in some doubt; see the notes after the results.", "values": {"band_gap_eV": 0.4, "gap_type": "indirect", "valence_top_at": "Γ", "conduction_bottom_at": "L", "least_direct_gap_eV": 0.51, "least_direct_gap_at": "L", "band_gap_with_spin_orbit_eV": null, "sizes_of_the_largest_moments_within_atomic_spheres_μB": {"Hg": 0.55, "F": 0.24}}, "structure": {"cell": {"a": 6.349, "c": 7.807}, "sites": [["Cs", "1a", 0, 0, 0], ["Cs", "2d", "1/3", "2/3", 0.3016], ["Na", "2d", "1/3", "2/3", 0.843], ["Hg", "1b", 0, 0, 0.5], ["F", "3e", 0.5, 0, 0], ["F", "6i", 0.1579, 0.8421, 0.6537]], "relaxed_in": "r²SCAN", "starting_structure": "a calculated one from the Alexandria database"}, "ground_state": {"method": "r²SCAN", "program": "dft", "energy_above_hull_meV_per_atom": 10, "band_gap_eV": 0.0, "band_gap_with_spin_orbit_eV": 0.0, "magnetic_order": "ferromagnetic"}, "notes_on_the_results": {"notes": ["Both edges belong to the minority spin.", "The remaining notes are on the crystal's structure and ground state.", "The Hg ions lie on a symmetry axis and, by a rough count from the net moment, may have their d level partly filled. Uniform strains that split it led to no clearly lower state, but no run started from a Jahn–Teller distortion that alternates from ion to ion. So r²SCAN could have missed a gap that needs such a distortion, or an order of the orbitals or charges.", "The ground state's Fermi level lies about 0.2 eV below a gap of about 4.5 eV, with 2 holes between them for every 15 atoms."]}, "run_times": {"this_property": ["HSE06 single point (15 atoms, 72 k-points, spin-polarised): 1.7 min on 16 vCPUs (Intel Xeon).", "HSE06 single point with band energies (15 atoms, 72 k-points, bands at 5 k-points, spin-polarised): 69 s on 16 vCPUs (Intel Xeon).", "Together these used 46 vCPU-minutes."]}}